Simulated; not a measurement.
{"formula": "CaAuZn", "space_group": "Imma", "property": "random alloy", "of": {"alloy": "Ca(Au1-xZnx)2", "x": 0.5}, "method": {"name": "r²SCAN on a special quasirandom cell of 60 atoms, at 0 K and without the entropy of mixing", "program": "The DFT code, and icet 4.0 for the arrangement", "known_error": "We have no test on such alloys, and in our tests on eight alloys of two metals, the mixing energy missed the measured or fitted one by 17 meV per atom on average, and by 48 in Cu–Au."}, "notes": ["Neither end member was found to have moments, and the cell was calculated without spin.", "The formation energy is relative to fcc Ca, hcp Zn and fcc Au."], "values": {"mixing_energy_meV_per_atom": -66.2, "interaction_parameter_eV_per_shared_site": -0.397, "formation_energy_eV_per_atom": -0.607, "density_g_per_cm3": 7.83, "volume_Å3_per_atom": 21.37, "volume_above_vegards_law_percent": -0.6}, "structure": {"cell": {"a": 4.561, "b": 7.254, "c": 7.75}, "sites": [["Ca", "4e", 0, 0.25, 0.0469], [{"Au": 0.5, "Zn": 0.5}, "8h", 0, 0.0546, 0.6637]], "relaxed_in": "r²SCAN", "starting_structure": "one between the relaxed CaAu2 and CaZn2, both begun in the structure of CaAu2, which is a measured one from the Crystallography Open Database"}, "ground_state": {"method": "r²SCAN", "program": "dft", "energy_above_hull_meV_per_atom": 53}, "notes_on_the_results": {"notes": ["Among measured and predicted phases the hull is of CaAuZn (Pnma), and lies 119 meV per atom below the end members in this structure, from which the mixing energy is taken.", "The mixing energy takes the end members on their usual meshes, and would be −66.1 meV per atom with them on the cell's own k-points. In our tests on small cells of metals, the k-points left errors of up to 4 meV per atom in the mixing energy.", "The structure is the supercell's average, in CaAu2's symmetry, and the atoms lie up to 0.24 Å from its sites. A learned potential took the relaxation's first steps, and DFT finished it.", "The crystal lies 53 meV per atom above another structure of this formula, one built by analogy with a form of CaAuCd, in space group Pnma. That structure has a formation energy of −0.660 eV per atom and 21.1 Å³ per atom, and is listed with 12 atoms in its primitive cell. On its own mesh of k-points, that structure's gap is zero in r²SCAN."]}, "run_times": {"this_property": ["r²SCAN single point, 5 runs (6 atoms): from 7 s (288 k-points, light settings) to 10 s (648 k-points) on 4 vCPUs (AMD EPYC), summing to 42 s.", "r²SCAN relaxation (6 atoms, 288 k-points, 5 steps): 13 s on 4 vCPUs (AMD EPYC).", "r²SCAN relaxation (6 atoms, 648 k-points, 5 steps): 10 s on 16 vCPUs (AMD EPYC).", "r²SCAN single point with band energies (6 atoms, 360 k-points, bands at 249 k-points): 9 s on 16 vCPUs (AMD EPYC).", "r²SCAN single point with density of states (6 atoms, 144 k-points, 1,152-point k-mesh for the density of states): 16 s on 4 vCPUs (AMD EPYC).", "r²SCAN+SOC single point with density of states (6 atoms, 144 k-points, 1,152-point k-mesh for the density of states): 21 s on 16 vCPUs (AMD EPYC).", "The learned potential PET-MAD, first guess at the structure, which DFT may not use (6 atoms): 8 s on 4 vCPUs (AMD EPYC).", "r²SCAN single point, 10 runs: from 7 s (6 atoms, 256 k-points, light settings) to 19 s (12 atoms, 128 k-points, spin-polarised, light settings) on 4 vCPUs (AMD EPYC), summing to 2.0 min.", "r²SCAN single point, 5 runs: from 10 s (12 atoms, 128 k-points, spin-polarised, light settings) to 3.5 min (60 atoms, 80 k-points) on 16 vCPUs (AMD EPYC), summing to 4.5 min.", "r²SCAN relaxation, 3 runs (6 atoms): from 7 s (144 k-points, 2 steps) to 18 s (320 k-points, 5 steps) on 4 vCPUs (AMD EPYC), summing to 34 s.", "r²SCAN relaxation (60 atoms, 36 k-points, 4 steps): 3.5 min on 16 vCPUs (AMD EPYC).", "r²SCAN single point with band energies (6 atoms, 360 k-points, bands at 317 k-points): 11 s on 16 vCPUs (AMD EPYC).", "The learned potential PET-MAD, relaxations of the shaken end members, with the choice of their supercell (60 atoms): 25 s on 4 vCPUs (AMD EPYC).", "icet and the learned potential PET-MAD, search for a special quasirandom structure, and its relaxation to start DFT from (60 atoms): 42 s on 4 vCPUs (AMD EPYC).", "Together these used 2.7 vCPU-hours.", "Of these, the runs added for a random alloy's supercell (methods run: r²SCAN, a learned potential) used 2.6 vCPU-hours.", "A calculation may also rest on runs that weren't added for it.", "Its runs, timed or not, include those on its pure end members."]}}